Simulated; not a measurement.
{"formula": "Ba4Fe3O10", "space_group": "I4/mmm", "property": "plasma frequency and Fermi velocity", "method": {"name": "r²SCAN+U (U = 2.5 eV on Fe)", "program": "The DFT code and BoltzTraP2 26.3.1", "known_error": "In our tests on 28 metals, its plasma frequencies missed the measured ones by 13% in the median and were mostly too high, most of all in the magnets Fe and FeSn, at 1.7 and 2.6 times the measured."}, "notes": ["BoltzTraP2 interpolated the bands from 245 irreducible k-points. The sums over the Fermi surface are at 300 K, without spin–orbit coupling. The plasma frequency is Drude's, unscreened. All electrons are taken to have one mean free path λ, which isn't calculated. Correlations that make electrons heavier are left out.", "These figures depend on the U, and this method can leave a real Mott insulator metallic.", "These are the figures of the magnetic order that is given, and can change much with that order.", "The remaining notes are on the crystal's structure and ground state.", "r²SCAN+U can choose the wrong magnetic order, or give one to a crystal that really has none."], "caution": "The crystal's structure or ground state is in some doubt; see the notes after the results.", "values": {"plasma_frequency_eV": 2.31, "rms_fermi_velocity_1e5_m_per_s": 4.8, "resistivity_times_mean_free_path_1e-16_ohm_m2": 50.6, "lowest_plasma_frequency_eV": 0.26, "highest_plasma_frequency_eV": 2.82, "resistivity_times_mean_free_path_along_best_axis_1e-16_ohm_m2": 34.2, "resistivity_times_mean_free_path_along_worst_axis_1e-16_ohm_m2": null, "spin_polarisation_of_current_percent": 100}, "structure": {"cell": {"a": 3.98, "c": 28.997}, "sites": [["Ba", "4e", 0, 0, 0.2991], ["Ba", "4e", 0, 0, 0.4321], ["Fe", "2a", 0, 0, 0], ["Fe", "4e", 0, 0, 0.137], ["O", "4c", 0, 0.5, 0], ["O", "4e", 0, 0, 0.0708], ["O", "4e", 0, 0, 0.2028], ["O", "8g", 0, 0.5, 0.1375]], "relaxed_in": "r²SCAN+U (U = 2.5 eV on Fe)", "starting_structure": "a calculated one from the Alexandria database"}, "ground_state": {"method": "r²SCAN+U", "program": "dft", "energy_above_hull_meV_per_atom": 24, "magnetic_order": "ferromagnetic"}, "notes_on_the_results": {"notes": ["The plasma frequency is 2.82 eV in the ab plane and 0.26 along c, with a root mean square of 2.31.", "The resistivity times λ is 34.2 × 10⁻¹⁶ Ω m² in the ab plane and 1300 along c, with a harmonic mean of 50.6. A product of over 999 isn't given as a value, since it is only rough, and the k-mesh's noise can make it far too low.", "The mean plasma frequency is 2.31 eV for the majority spin and 0.03 eV for the minority spin, which add in squares. In these sums the two spins have 0.12 and 0.00 states per eV and atom. With one relaxation time, the current's spin polarisation is 100%, in favour of the majority spin.", "The remaining notes are on the crystal's structure and ground state.", "Another structure of this formula, one built by analogy with a form of Ba₄Ru₃O₁₀, in space group Cmce, lies 10 meV per atom below the crystal.", "The Fe ions lie on a symmetry axis and, by a rough count from the net moment, may have their d level partly filled, and no run started from a Jahn–Teller distortion that alternates from ion to ion. So r²SCAN+U could have missed a gap that needs such a distortion, or an order of the orbitals or charges.", "The crystal comes out as a metal with its U, which suits insulators: a U favours moments, and an order of charges or orbitals that would open a gap can be missed."]}, "run_times": {"this_property": ["r²SCAN+U single point with band energies, 5 runs (17 atoms, 400 k-points, spin-polarised): from 31 s (bands at 45 k-points) to 85 s (bands at 320 k-points) on 16 vCPUs (Intel Xeon), summing to 4.9 min.", "BoltzTraP2, band interpolation and Boltzmann transport, 3 runs (17 atoms, 11 bands): from 6 s (245 irreducible k-points) to 8 s (119 irreducible k-points) on 4 vCPUs (AMD EPYC), summing to 21 s.", "Together these used 80 vCPU-minutes."]}}